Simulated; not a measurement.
{"formula": "MgCdS2", "space_group": "R3m", "property": "lattice thermal conductivity", "of": {"temperature_K": 600}, "method": {"name": "the phonons' Boltzmann equation with three-phonon, four-phonon and isotope scattering, and wave-like tunnelling between branches, on forces from r²SCAN", "program": "The DFT code, phono3py 4.13 and FourPhonon 1.3, with our own scripts for the force constants", "known_error": "In our tests near 300 K, some in PBEsol, crystals that were too anharmonic for this method or had imaginary modes came out at 0.3 to 4 times the measured value."}, "notes": ["Mg and Cd are ordered here on sites with like surroundings, over which a real sample may mix them at random. The conductivity is the ordered model's. Scattering by disorder is left out, so the disordered alloy's may be several times lower, above all where it mixes unlike masses.", "An element's sites are numbered in the order in which the structure lists them.", "Wavevectors q are in the reciprocal axes of the conventional cell.", "The remaining notes are on the crystal's structure and ground state.", "The gap in r²SCAN is typically 20 to 30% too narrow, by our tests."], "caution": "Some of these results are doubtful; see the notes after them.", "structure": {"cell": {"a": 4.082, "c": 19.971}, "sites": [["Mg", "3a", 0, 0, 0], ["Cd", "3a", 0, 0, 0.4981], ["S", "3a", 0, 0, 0.3707], ["S", "3a", 0, 0, 0.8775]], "relaxed_in": "r²SCAN", "starting_structure": "a calculated one from the Alexandria database"}, "values": {"conductivity_W_per_m_K": null}, "ground_state": {"method": "r²SCAN", "program": "dft", "energy_above_hull_meV_per_atom": 20, "magnetic_order": "none"}, "notes_on_the_results": {"notes": ["The conductivity isn't settled, since in displacements as large as thermal motion's at 600 K the cubic forces are 31.5% of the harmonic ones, and we trust force constants of the lattice at rest only up to 30%. Its phonons' widths are on average 2.9% of their frequencies. The fitted force constants give no imaginary phonon.", "The solution itself came to 5.54 W/(m K), as a mean over directions. That and the figures below may be far off, and count as no values. In our tests, crystals that were too anharmonic mostly came out at 0.4 to 0.9 times their measured conductivities, but CuI at 4 times. The force constants were fitted to the forces in 150 randomly displaced supercells, with Born charges found by perturbation theory with r²SCAN.", "By direction, the solution came to 6.32 W/(m K) in the plane of a and b, and 3.97 along c.", "The heat capacity is 1.68 MJ/(m³ K). In displacements as large as classical thermal motion's, the cubic forces are 32% of the harmonic ones. The strongest bonds set that figure, which says little of a loosely held atom. Over all the modes, most of which carry little heat, the phonons' widths are on average 2.9% of their frequencies, and would be 1.8% without four-phonon scattering. Four-phonon collisions make 28% of the scattering of those that carry the heat.", "Half of the heat is carried by phonons below 49 cm⁻¹, and nine tenths below 143, in a spectrum that reaches 394. Half is carried by free paths of over 23 nm, in modes that hold 2.5% of the heat capacity. Half is carried by phonons that are faster than 2.4 km/s, and half by those that live longer than 10 ps. These medians follow whichever modes still carry the heat, so more scattering can raise them.", "By frequency, in steps of 20 cm⁻¹ from zero, the shares of the heat are 13, 28, 17, 7, 7, 8, 8, 6 and 2%, with 4% above 180. By branch, counted from the lowest at each wavevector, the first 6 carry 21, 26, 20, 17, 13 and 2%, and the other 6 together 2%.", "These are the 8 modes with the largest shares of the heat on this mesh of 3,249 wavevectors, each with its number of equivalent wavevectors, its frequency, speed and lifetime, and their joint share: branch 3 at q = (1/19, 0, 0), ×6, 26 cm⁻¹, 5.0 km/s, 58 ps, 3.7%; branch 2 at q = (1/19, 0, 0), ×6, 12 cm⁻¹, 2.4 km/s, 220 ps, 3.3%; branch 1 at q = (1/19, 0, 0), ×6, 11 cm⁻¹, 2.6 km/s, 170 ps, 2.9%; branch 2 at q = (1/19, 0, 1/3), ×6, 19 cm⁻¹, 2.4 km/s, 140 ps, 2.0%; branch 2 at q = (0, 1/19, 1/3), ×6, 22 cm⁻¹, 3.2 km/s, 71 ps, 1.8%; branch 1 at q = (1/19, 0, 1/3), ×6, 18 cm⁻¹, 2.4 km/s, 120 ps, 1.8%; branch 3 at q = (0, 1/19, 1/3), ×6, 36 cm⁻¹, 4.5 km/s, 32 ps, 1.6%; branch 3 at q = (1/19, 0, 1/3), ×6, 34 cm⁻¹, 4.5 km/s, 30 ps, 1.5%. The modes nearest Γ also stand for the longer waves that the mesh misses, so their shares, and those of the lowest frequencies, depend on the mesh. The four-phonon rates are sampled at random, so the lifetime and share of a mode that is scattered mostly that way can be far off.", "It would be 45% higher without four-phonon scattering, 1% higher with one isotope of each element, and 4% lower by relaxation times, which treat every collision as resisting the flow. Tunnelling between modes gives 2% of it, or 0.12 W/(m K), which is left out of the shares of the heat above. Our own correction for the longest sound waves, which phono3py's mesh samples poorly, gives 9% of the conductivity. In grains of 100 nm, whose walls scatter every phonon, it is 3.77 W/(m K), or 68% as much. Of the heat in those grains, tunnelling aside, half is carried below 76 cm⁻¹ and nine tenths below 153, and the lowest three branches carry 54%. With the bulk crystal's tunnelling, the conductivity within such a grain is 4.59 W/(m K) along a, 4.59 along b and 2.13 along c. Tunnelling isn't calculated again for the mean values without four-phonon scattering, with one isotope of each element and in grains, but is held at 0.12 W/(m K).", "By the fitted force constants, the lowest optical mode at Γ is 62 cm⁻¹, moving the atoms mostly perpendicular to c, with 43% of its kinetic energy on S (40% on S1), 32% on Mg and 25% on Cd; and the lowest mode of the waves that double the cell, at q = (0, 0, 3/2), is 35 cm⁻¹, moving the atoms mostly perpendicular to c, with 81% of its kinetic energy on Cd and 19% on S (18% on S2). Under 40 cm⁻¹ the fit can be off by tens of cm⁻¹, and can hide a weak instability.", "A separate calculation of its harmonic spectrum, by frozen waves, found no imaginary mode at its own wavevectors."]}, "run_times": {"this_property": ["Drawing of randomly displaced supercells: 1 s on 4 vCPUs (AMD EPYC).", "r²SCAN single point, 20 runs: from 9 s (32 atoms, 12 k-points) to 28 s (32 atoms, 24 k-points) on 16 vCPUs (AMD EPYC), summing to 4.5 min.", "r²SCAN single point, 134 runs: from 6 s (16 atoms, 2×2×2 k-mesh) to 36 s (28 atoms, 12 k-points) on 4 vCPUs (AMD EPYC), summing to 39 min.", "r²SCAN DFPT permittivity and Born charges with their ground state (4 atoms, 196 k-points, further k-points of its own for the field's response): 33 s on 4 vCPUs (AMD EPYC).", "phono3py and FourPhonon, phonon Boltzmann transport with three-phonon scattering and randomly sampled four-phonon processes, after a fit of force constants to given forces (4 atoms, 3,249 three-phonon q-points): 2.4 min on 16 vCPUs (AMD EPYC).", "Together these used 4.5 vCPU-hours."]}}